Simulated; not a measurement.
{"formula": "Sr2CeThP4", "space_group": "P2/m", "property": "orbital make-up of the electronic states", "method": {"name": "r²SCAN+rVV10, with Löwdin's projections of the states", "program": "our DFT code", "known_error": "In our tests on 61 crystals, our DFT code and VASP agreed within 0.05 eV on a centre and 1 point on a share nine times in ten, but another choice of orbitals often changes a share by 10 to 60% of itself, and typically moves a centre by 0.1 eV, or by 0.3 for an early metal's d and 0.7 for a metal's p."}, "notes": ["Our DFT code projects the states on free atoms' orbitals, made orthogonal by Löwdin's method, and our own script averages over energy, so counts and shares are approximate.", "A shell's centre is the mean energy of the middle 80% of its filled states, over all its element's atoms, and its marks are the means around their 10% and 90% points. Its count includes its share of the bonds, so a formally empty shell has one too.", "The shares of the highest filled and the lowest empty state are means over any states that are degenerate with them. Those within 0.3 eV can differ, since a flatter band nearby can outweigh that state.", "In reality the 5f states of Th are much changed by spin–orbit coupling and by correlation, which are left out, so their figures are only a rough guide.", "The rest of the states lies in shells that aren't named, such as most elements' outer s, or in no orbital, as between the atoms. Most metals' empty p shells aren't projected on, so their neighbours' counts and shares take in part of that weight.", "The empty d shell of Sr is projected on for the shares, and not for the counts.", "The d shells of Sr, Ce and Th are wide enough to take in part of the neighbours' states, so their weight in the filled states can be too high.", "The f shell of Th is empty in the free atom, so its count is mixed in from other states, and its weight in the filled states depends much on the projection.", "These states are calculated without spin–orbit coupling, which would split Ce 4f, Th 5f and Th 6d.", "The remaining notes are on the crystal's structure and ground state.", "r²SCAN leaves the 4f electron of trivalent Ce at the Fermi level, which can make an insulator a metal. A partly filled 4f shell has several states in r²SCAN, and a calculation can end in one that is up to 0.1 eV per atom above the lowest."], "caution": "The crystal's structure or ground state is in some doubt; see the notes after the results.", "values": {"filled_shells": {"Ce 5d": {"electrons_per_atom": 2.3, "centre_eV": null, "lower_mark_eV": null, "upper_mark_eV": -0.8}, "Ce 4f": {"electrons_per_atom": 1.0, "centre_eV": -0.53, "lower_mark_eV": -1.4, "upper_mark_eV": -0.2}, "Th 6d": {"electrons_per_atom": 2.5, "centre_eV": null, "lower_mark_eV": null, "upper_mark_eV": -0.9}, "Th 5f": {"electrons_per_atom": 0.5, "centre_eV": -0.79, "lower_mark_eV": -4.1, "upper_mark_eV": -0.2}, "P 3p": {"electrons_per_atom": 4.2, "centre_eV": -1.22, "lower_mark_eV": -2.4, "upper_mark_eV": -0.4}}, "shares_within_0.3_eV_of_the_valence_band_top_percent": {"P 3p": 64, "Ce 4f": 16, "Th 5f": 7, "Sr 4d": 7, "Ce 5d": 2, "Th 6d": 2, "the rest": 2}, "shares_within_0.3_eV_of_the_conduction_band_bottom_percent": {"Ce 4f": 93, "Sr 4d": 2, "Th 6d": 2, "P 3p": 1, "Ce 5d": 1, "the rest": 1}, "shares_of_the_highest_filled_state_percent": {"P 3p": 62, "Ce 4f": 24, "Th 5f": 12, "the rest": 2}, "shares_of_the_lowest_empty_state_percent": {"Ce 4f": 88, "Th 6d": 6, "Sr 4d": 4, "P 3p": 1, "the rest": 1}}, "structure": {"cell": {"a": 7.326, "b": 4.232, "c": 7.382, "beta": 109.34}, "sites": [["Sr", "1a", 0, 0, 0], ["Sr", "1e", 0.5, 0.5, 0], ["Ce", "1f", 0, 0.5, 0.5], ["Th", "1g", 0.5, 0, 0.5], ["P", "2m", 0.2366, 0, 0.7203], ["P", "2n", 0.2555, 0.5, 0.2762]], "relaxed_in": "r²SCAN+rVV10", "starting_structure": "a calculated one from the Alexandria database"}, "ground_state": {"method": "r²SCAN+rVV10", "program": "our DFT code", "energy_above_hull_meV_per_atom": 2, "magnetic_order": "none"}, "notes_on_the_results": {"notes": ["Part of Ce 5d lies far down, among the s bands, which pull its lower mark down to −8.6 eV, and can pull its centre too, which comes out at −2.30 eV, so neither is given as a value.", "Part of Th 6d lies far down, among the s bands, which pull its lower mark down to −8.7 eV, and can pull its centre too, which comes out at −2.48 eV, so neither is given as a value.", "Energies are from the valence-band top, and states are counted down to −12 eV, or −17 for Ce 5d, Th 6d and P 3p. A shell may have gaps between its marks, so its centre is a mean and needn't be a level. Weight in a distant band can pull a mark far out, and the centre too.", "The remaining notes are on the crystal's structure and ground state.", "At its size, the gap in r²SCAN+rVV10 is typically 20 to 40% too narrow, by our tests, and can be under half the real one.", "Its Ce comes out tetravalent, with no moment, which is doubtful in a compound without N, O, F or Cl: in our tests Ce was trivalent in all 30 such compounds that had a gap and a measured structure, though most of their formulas ask for that. So the real crystal, if it exists, may have moments on Ce, and then a narrower gap or none, whatever the method's usual error."]}, "run_times": {"this_property": ["Our DFT code, r²SCAN+rVV10 single point with density of states, 2 runs (8 atoms, 175 k-points, 832-point k-mesh for the density of states): 22 to 40 s each on 16 vCPUs.", "Of these, the runs added for the analysis of the shells (methods run: r²SCAN+rVV10) used 5.9 vCPU-minutes.", "Of these, the runs added for the analysis of the band edges (methods run: r²SCAN+rVV10) used 11 vCPU-minutes.", "A calculation may also rest on runs that weren't added for it."]}}